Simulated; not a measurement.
{"formula": "NiTi3S6", "space_group": "P-31c", "property": "vacancy", "of": {"defect": "S vacancy", "charge": 0}, "method": {"name": "r²SCAN supercell, relaxed in a fixed cell", "program": "dft", "known_error": "In 25 pure metals the vacancy's energy was 0.3 eV from the measured one on average and up to 1.1 eV off; no alloy or metallic compound was checked, and of magnetic compounds only two oxides, whose O vacancies were 0.3 and 0.9 eV too high."}, "notes": ["It is in a ferrimagnetic supercell of 60 atoms that repeats every 10.2 Å.", "In the compound the chemical potential of S is at most its element's, and wherever it is lower, the vacancy costs less by as much.", "The remaining notes are on the crystal's structure and ground state.", "Without a U, r²SCAN can turn an insulating sulfide or selenide with moments into a metal, as r²SCAN did GaV₄S₈ in our tests, though most such metals had no gap in HSE06 either.", "r²SCAN can give a metal moments that are too large, or that the real one lacks, and can choose the wrong order."], "caution": "Some of these results are doubtful; see the notes after them.", "values": {"formation_energy_with_its_atom_put_in_its_element_eV": 2.64, "the_same_with_no_atom_moved_eV": 3.42, "element_as": "orthorhombic S₈ (space group Fddd)", "change_of_net_moment_muB": null}, "structure": {"cell": {"a": 5.899, "c": 11.382}, "sites": [["Ni", "2c", "1/3", "2/3", 0.25], ["Ti", "2b", 0, 0, 0], ["Ti", "4f", "1/3", "2/3", 0.5069], ["S", "12i", 0.0063, 0.337, 0.1262]], "relaxed_in": "r²SCAN", "starting_structure": "a calculated one from the Materials Project"}, "ground_state": {"method": "r²SCAN", "program": "dft", "energy_above_hull_meV_per_atom": 0, "magnetic_order": "ferrimagnetic"}, "notes_on_the_results": {"notes": ["Relaxing moves the nearest atoms: 1 Ni by 0.21 Å outwards; 3 Ti by 0.22 to 0.33 Å outwards.", "It changes the crystal's net moment by −2.07 μB. The supercell loses most of its net moment, so a lone defect's effect on the moment may be very different.", "A learned potential (PET-OMat) gave DFT its first guess, and found no other low minimum by pushing the atoms around this vacancy. From the undistorted crystal, DFT reached the same energy."]}, "run_times": {"this_property": ["The learned potential PET-OMat, relaxations of a supercell with a vacancy (59 atoms, 1 defect position): 44 s on 16 vCPUs (AMD EPYC).", "r²SCAN relaxation in a fixed cell, 3 runs (18 k-points, spin-polarised): from 1.8 min (60 atoms, 5 steps) to 2.7 min (59 atoms, 7 steps) on 16 vCPUs (AMD EPYC), summing to 7.1 min.", "r²SCAN single point, 4 runs (spin-polarised): from 20 s (20 atoms, 54 k-points) to 7.6 min (59 atoms, 144 k-points) on 16 vCPUs (AMD EPYC), summing to 12 min.", "Together these used 5.3 vCPU-hours.", "Its runs, timed or not, include those on the perfect crystal, but not any shared ones behind its element's energy."]}}